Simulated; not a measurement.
{"defect": "interstitial Ga", "place": "2.6 Å into the amorphous In₃GaZn₂O₈ from interface 2, amorphous In₃GaZn₂O₈ over amorphous HfO₂", "stack": "amorphous HfO₂ on amorphous In₃GaZn₂O₈", "series": ["interstitial Ga in a stack of amorphous HfO₂ on amorphous In₃GaZn₂O₈, by its depth at interface 2, amorphous In₃GaZn₂O₈ over amorphous HfO₂"], "model": "The clean cell has 260 atoms and is 11.0 × 11.0 Å in the plane. It repeats 14 Å of amorphous In₃GaZn₂O₈ and 12 Å of amorphous HfO₂, with no vacuum. The periodic stack has 14 Å of amorphous In₃GaZn₂O₈ and 12 Å of amorphous HfO₂, with two abrupt interfaces and no hydrogen. Both glasses were melted and quenched together, with walls to keep their cations from mixing, on the learned potential NEP89, and then annealed on the learned potential PET-MAD, while a restraint kept the layers from polarising along the normal. This one was chosen from 8 that r²SCAN relaxed, by their energies, gaps, built-in fields and odd coordinations. It was quenched as InGaZnO₄, and In then replaced half of the Ga, evenly in depth and on the sites with more neighbours. r²SCAN aged it by keeping whichever of 812 local disturbances lowered it, and relaxed its atoms and its period at a fixed area. The glass rearranged on that replacement, with atoms moving by up to 2.3 Å, so a site may have other neighbours than in the InGaZnO₄ stack. The disorder of so small a cell leaves a built-in field of about 0.4 V/nm in the amorphous In₃GaZn₂O₈, in r²SCAN. It is one model of many possible local structures.", "method": "Plane-wave PAW DFT in our DFT code, with waves that fade out about a cutoff of 510 eV and end at 561, the one k-point (¼, ¼, ¼) and 0.01 eV of Gaussian smearing. The meta-GGA r²SCAN and the screened hybrid HSE06 each relaxed all the atoms, at a fixed lattice. The learned potential PET-MAD, which knows no charge, relaxed 82 starts near this site and proposed 24 forms. Rough neutral single points, and then the relaxed states' orbitals, suggested which charges could be stable with the Fermi level between about -0.2 and 2.5 eV on HSE06's scale below. No charge past ±4 was tried, nor past ±2 in a cell that differs from the clean one only by an O atom or an added H. r²SCAN relaxed the likeliest forms, and some that were built by rule, with the charge +3, +2, +1 or 0. In each charge that it held, it also relaxed any new form among the lowest two that another learned potential found from those forms and 32 or more distortions. That search had two rounds, whose starts and forms are counted together, repeats included. The second had more and other distortions, and handed up to twice as many forms to r²SCAN. HSE06 relaxed the lowest of them and further starts, with the charge +3 or +2. Each charge's lowest state was then solved again, in every functional, with a free spin and a search for lower electronic states. A charge counts only if it stays at the defect. Its periodic images are removed by this study's own solution of Komsa and Pasquarello's model, with a Gaussian charge and a fitted dipole between layers of calculated permittivity, lined up at the far atoms. As a check, HSE06 relaxed each state again in a cell of twice the area, without that search. A layer's band edges are calculated apart, in the same functional on a k-mesh, and lined up by the potential at its inner atoms. They are the bulk material's, and lack a thin layer's confinement, though a monolayer's are those of the lone sheet. A crystal's have r²SCAN's shift from spin–orbit coupling, which nothing else has, and a glass's lie in the tails of its bands. No energy has vibrations or temperature.", "known_errors": "Against 10 measured levels of dangling bonds at Si and SiC under SiO₂, HSE06 was 0.58 eV off on average (28% of the gap). That failed our check, as it did no better between like cases than predicting no change. On Si its +1/0 levels were on average 0.31 eV too low (28%), and its 0/−1 levels 0.13 eV too high (12%). On SiC those of a C adatom over a second-layer C, which may not be the measured centre, were 2.01 eV too high (62%). Against 46 measured levels of main-group defects in bulk crystals, placed in the middle of such stacks' channels, HSE06 gave a value for 43, and was 0.13 eV off on average (7% of the gap). That missed our marks, but beat predicting no change between like cases. Against 24 measured levels of transition metals placed likewise, HSE06 was 0.18 eV off on average (13% of the gap). That passed our check. Against 9 measured levels in insulators, which are less surely assigned, HSE06 gave a value for 7, and was 0.54 eV off on average (8% of the insulator's calculated gap), mostly too low. That missed our marks, but beat predicting no change between like cases. Against 36 measured valence offsets at insulators, HSE06 was 0.73 eV off on average (36% of their size), mostly too low. That missed our marks, but beat predicting no change between like cases. HSE06's isotropic hyperfine couplings were a median of 22% from 9 measured ones. That missed our marks, but beat predicting no change between like cases. A 4×4 k-mesh moved r²SCAN's formation energies of seven defects by up to 0.03 eV (about 1%) in a stack on Si that is 12 Å wide, and a Si vacancy's by 0.18 eV (about 5%) in one of 11 Å. The search for forms had one round unless the method says two, and it can miss a lower one, above all in a glass. After one round, a harder search put some charge over 0.1 eV lower in r²SCAN in 18 of 70 random defects, by 0.55 eV on average (19% of those formation energies) and up to 1.3. After two, a third round did so in 8 of 50 others, by 0.47 eV on average (23% of those formation energies) and up to 1.0. A state with fewer than two unpaired electrons had our DFT code's light search for lower electronic states, and its standard one lowered none of 180 such states. In 139 defects, VASP's r²SCAN levels on the same structures differed by 0.02 eV on average (0.8% of the first layer's HSE06 gap).", "notes": ["In HSE06's charge +3 the stack has rebonded well beyond the defect, and an atom over 5 Å away has moved by over 1 Å. Its energy and levels include that rearrangement.", "None of the other charges that were tried gave HSE06 a deep level in that range. This cell can't show a shallow level."], "conventions": "Edges, levels and orbitals count from each functional's own valence edge of amorphous In₃GaZn₂O₈, where that layer comes nearest to the defect. A formation energy has the Fermi level there, and exchanges atoms with α-Ga. A solid element has its r²SCAN structure, a dense k-mesh, and no spin unless it's Cr, Mn, Fe, Co or Ni. A hybrid's energy for a metal is a doubtful zero, as the program often warned there of an unstable state, and its search lowered Co and Ni by 0.1 to 0.3 eV an atom. Atoms keep their numbers in the clean stack. The near atoms' places count from the defect's centre, with z across the layers. Each is at its periodic image nearest that, so a bond may cross the cell's edge. An IAO charge is an atom's charge in our DFT code's intrinsic atomic orbitals.", "band_edges_eV": {"HSE06": {"amorphous In₃GaZn₂O₈": {"valence": 0.0, "conduction": 2.26}, "amorphous HfO₂": {"valence": -0.07, "conduction": 5.49}}, "HISS": {"amorphous In₃GaZn₂O₈": {"valence": 0.0, "conduction": 3.19}, "amorphous HfO₂": {"valence": -0.07, "conduction": 6.28}}, "TASK": {"amorphous In₃GaZn₂O₈": {"valence": 0.0, "conduction": 2.07}, "amorphous HfO₂": {"valence": -0.25, "conduction": 5.06}}, "r²SCAN": {"amorphous In₃GaZn₂O₈": {"valence": 0.0, "conduction": 1.18}, "amorphous HfO₂": {"valence": -0.17, "conduction": 4.27}}}, "lowest held charges as the Fermi level rises through the gap of amorphous In₃GaZn₂O₈": {"HSE06": ["+3"], "HISS": ["+3"], "TASK": ["+3"], "r²SCAN": ["+3"]}, "charge_states": [{"charge": "+3", "formation_energy_eV": {"HSE06": -7.57, "HISS": -9.32, "r²SCAN": -5.15}, "in_HSE06": {"net_spin_moment_mu_B": 0, "atoms": [{"atom": "Ga261", "bonds_angstrom": {"O230": 1.843, "O77": 1.85, "O231": 1.85, "O134": 1.867}, "bond_angles_degrees": [89.1, 93.9, 107.9, 119.3, 120.4, 128.4], "iao_charge": 0.99}, {"atom": "In27", "bonds_angstrom": {"O75": 2.067, "O181": 2.084, "O81": 2.09, "O234": 2.194, "O240": 2.206}, "iao_charge": 1.18, "iao_charge_in_the_clean_stack": 1.16}, {"atom": "O207", "bonds_angstrom": {"Hf149": 2.076, "In31": 2.098, "Hf150": 2.212}, "bond_angles_degrees": [103.8, 113.4, 127.9], "iao_charge": -0.81, "iao_charge_in_the_clean_stack": -0.83}, {"atom": "In40", "bonds_angstrom": {"O68": 2.012, "O123": 2.125, "O228": 2.172, "O134": 2.254, "O206": 2.437}, "iao_charge": 1.24, "iao_charge_in_the_clean_stack": 1.21}, {"atom": "O77", "bonds_angstrom": {"Ga261": 1.85, "In1": 2.063, "In24": 2.156}, "bond_angles_degrees": [103.9, 113.3, 133.2], "iao_charge": -0.8, "iao_charge_in_the_clean_stack": -0.84}, {"atom": "Zn44", "bonds_angstrom": {"O186": 1.923, "O110": 1.954, "O67": 1.966, "O231": 2.173}, "bond_angles_degrees": [83.7, 98.2, 103.5, 105.0, 114.9, 138.4], "iao_charge": 1.52, "iao_charge_in_the_clean_stack": 1.53}, {"atom": "O134", "bonds_angstrom": {"Ga261": 1.867, "In35": 2.218, "In38": 2.252, "In40": 2.254}, "bond_angles_degrees": [91.6, 91.6, 95.4, 99.5, 146.5, 147.7], "iao_charge": -0.79, "iao_charge_in_the_clean_stack": -0.93}, {"atom": "Hf152", "bonds_angstrom": {"O67": 1.982, "O224": 2.014, "O233": 2.09, "O107": 2.146, "O111": 2.184, "O192": 2.211}, "iao_charge": 1.56, "iao_charge_in_the_clean_stack": 1.58}], "new_bonds_angstrom": {"In27–O240": 2.21, "Zn44–O67": 1.97, "O77–Ga261": 1.85, "O92–Hf180": 2.35, "O134–Ga261": 1.87, "Hf142–O199": 2.29, "O230–Ga261": 1.84, "O231–Ga261": 1.85}, "broken_bonds_angstrom": {"In27–O207": 2.98, "In40–O77": 2.68, "Zn44–O134": 3.28, "Hf152–O231": 2.87, "Hf159–O199": 3.72}, "largest_move_of_a_host_atom_angstrom": {"within 5 Å": 1.34, "beyond": 1.21}, "included_correction_for_periodic_images_eV": 0.34, "near_atoms_angstrom": {"Ga261": [0.0, 0.0, 0.0], "O230": [0.37, 1.44, -1.09], "O77": [0.32, 0.1, 1.82], "O231": [1.4, -0.92, -0.78], "O134": [-1.77, -0.55, 0.21], "Zn44": [0.03, -1.5, -2.36], "O186": [-1.08, 0.04, -2.65], "O103": [-1.36, 2.38, 0.85], "In35": [-2.53, 1.32, -0.7], "In32": [2.63, 1.23, -0.93], "O206": [0.75, -2.54, 1.65], "In40": [-1.54, -1.81, 2.07], "In24": [2.22, -0.9, 2.06], "In1": [-0.53, 1.75, 2.71], "Zn50": [0.07, 3.25, -0.42], "In13": [1.71, -3.01, -0.24], "O110": [-0.03, -3.19, -1.38], "O192": [2.17, 0.86, -3.08], "In38": [-3.48, -1.74, -0.64], "O228": [-2.53, -3.19, 0.71], "O233": [4.13, -0.37, -1.46], "O67": [1.36, -1.84, -3.77], "Hf152": [3.09, -1.16, -3.09], "O68": [-0.79, -2.61, 3.75], "O234": [-4.07, 2.19, 0.44], "O107": [3.36, -2.78, -1.72], "O123": [-3.39, -1.4, 3.03], "O75": [4.64, 2.02, -0.74], "Hf149": [-3.01, 2.89, -4.1], "In31": [-5.45, 1.06, -2.41], "O111": [4.48, 0.2, -4.1], "O81": [-3.65, 4.91, -0.12], "O240": [4.51, 4.03, 1.67], "O207": [-4.78, 2.95, -3.02], "O224": [3.9, -2.41, -4.44], "In27": [-5.41, 3.79, -0.24], "O181": [4.37, 5.43, -0.65], "Hf150": [5.05, 4.55, -4.02]}}, "change of HSE06's formation energy in a cell of twice the area, eV": 0.03, "higher_forms_without_the_electronic_search": {"r²SCAN": [{"eV_higher": 0.08, "net_spin_moment_mu_B": 0, "new_bonds_angstrom": {"Zn44–O67": 1.98, "Zn44–O94": 2.3, "Zn49–O206": 2.2, "O77–Ga261": 1.87, "O92–Hf180": 2.35, "O134–Ga261": 1.88, "Hf142–O199": 2.28, "O230–Ga261": 1.86, "O231–Ga261": 1.84}, "broken_bonds_angstrom": {"In24–O206": 3.13, "In32–O231": 2.54, "In40–O77": 2.66, "Zn44–O134": 3.21, "Zn45–O68": 2.75, "Hf159–O199": 3.72}}, {"eV_higher": 0.17, "net_spin_moment_mu_B": 0, "new_bonds_angstrom": {"In27–O240": 2.25, "Zn44–O67": 1.97, "Zn44–O94": 1.88, "Zn44–O204": 2.14, "Zn53–O96": 2.09, "Zn53–O125": 1.99, "O92–Hf180": 2.32, "O134–Ga261": 1.86, "Hf142–O199": 2.29, "O186–Ga261": 1.87, "O230–Ga261": 1.89, "O231–Ga261": 1.81}, "broken_bonds_angstrom": {"In27–O207": 2.72, "Zn44–O134": 4.17, "Zn44–O186": 3.03, "Zn44–O231": 3.31, "Zn53–O94": 3.99, "Hf159–O199": 3.75}}, {"eV_higher": 1.14, "net_spin_moment_mu_B": 0, "new_bonds_angstrom": {"In22–O66": 2.21, "In27–O240": 2.13, "In35–O186": 2.2, "In35–O230": 2.11, "Zn44–O67": 2.07, "Zn49–O99": 2.22, "Zn50–O125": 2.05, "O103–Ga261": 1.89, "O123–Ga261": 1.87, "O134–Ga261": 1.94, "Hf151–O207": 2.4, "O234–Ga261": 1.85}, "broken_bonds_angstrom": {"In22–O123": 4.12, "In27–O207": 3.93, "In30–O66": 3.29, "In35–O103": 2.61, "In35–O234": 3.1, "Zn44–O134": 3.34, "Zn50–O103": 2.86, "O67–Hf145": 2.99, "Hf155–O238": 3.7}}]}}], "charges_tried_and_not_held": {"HSE06": {"+2": "an electron lay in the stack's own empty states, wholly or in part"}, "r²SCAN": {"+2": "an electron lay in the stack's own empty states, wholly or in part", "0": "an electron lay in the stack's own empty states, wholly or in part"}}, "agreement_of_the_functionals": {"formation_energies_of_one_sign": "1 of 1"}, "run_times": ["r²SCAN relaxation in our DFT code, 14 runs (260 to 261 atoms): 135 to 836 s each on 16 vCPUs (AMD EPYC, AMD EPYC 9755, Intel Xeon, Intel Xeon 6975P-C).", "search of the defect's forms with the learned potential PET-MAD, 2 runs (261 atoms): 510 to 586 s each on 16 vCPUs (Intel Xeon).", "r²SCAN single point with a search for lower states in our DFT code, 2 runs (260 to 261 atoms): 209 to 840 s each on 32 vCPUs (AMD EPYC, Intel Xeon).", "r²SCAN rough single points on the proposed forms in our DFT code, 3 runs (261 atoms): 155 to 345 s each on 16 vCPUs (AMD EPYC, Intel Xeon).", "relaxations with a learned potential, and not DFT, 2 runs (261 atoms): 8 to 13 s each on one shared H100.", "HSE06 relaxation in our DFT code (260 atoms): 35 s on one H200.", "HSE06 single point with a search for lower states in our DFT code (260 atoms): 1,199 s on 32 vCPUs (AMD EPYC).", "HSE06 relaxation in our DFT code, 5 runs (261 to 521 atoms): 33 to 68 s each on one H100.", "HSE06 single point with a search for lower states in our DFT code (261 atoms): 64 s on one H100.", "HISS single point with a search for lower states in our DFT code (261 atoms): 82 s on one H100.", "HISS single point with a search for lower states in our DFT code (260 atoms): 1,479 s on 32 vCPUs (AMD EPYC).", "TASK single point with a search for lower states in our DFT code (261 atoms): 19 s on one H100.", "TASK single point with a search for lower states in our DFT code (260 atoms): 177 s on 32 vCPUs (AMD EPYC).", "r²SCAN relaxation in our DFT code (260 atoms): 18 s on one H100."]}